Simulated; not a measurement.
{"formula": "NaLaGa4S8", "space_group": "Fddd", "property": "point defect", "of": {"defect": "S vacancy", "site": ["S", "32h", 0.0042, 0.0019, 0.5834]}, "method": {"name": "DD-RSH-CAM supercell at one k-point, with the atoms held where r²SCAN left them after a search in PBEsol, and corrected for its size", "program": "VASP 6.6.1, with our DFT code for the band gap and the permittivities, and pydefect 0.10.1 for the correction", "known_error": "Seven anion vacancies' levels were 0.2 eV from measured ones on average."}, "notes": ["Only the nearest neighbours are listed, so longer bonds may be left out.", "The remaining notes are on the crystal's structure and ground state.", "The gap in r²SCAN is typically 20 to 30% too narrow, by our tests."], "caution": "Some of these results are doubtful; see the notes after them.", "structure": {"origin_choice": 2, "cell": {"a": 12.205, "b": 20.365, "c": 20.518}, "sites": [["Na", "16g", 0.125, 0.125, 0.3719], ["La", "8a", 0.125, 0.125, 0.125], ["La", "8b", 0.125, 0.125, 0.625], ["Ga", "32h", 0.0855, 0.3047, 0.2501], ["Ga", "32h", 0.1244, 0.2612, 0.7522], ["S", "32h", 0.0034, 0.3438, 0.4974], ["S", "32h", 0.0022, 0.0016, 0.0838], ["S", "32h", 0.0042, 0.0019, 0.5834], ["S", "32h", 0.0149, 0.0802, 0.751]], "relaxed_in": "r²SCAN", "starting_structure": "a calculated one from the Materials Project"}, "values": {"host_band_gap_eV": 3.83, "stable_charges": [2, 0, -1, -2], "further_charges_may_be_stable": true, "transition_levels": [{"charges": "+2/0", "above_valence_band_eV": 2.21, "below_conduction_band_eV": 1.62}, {"charges": "0/-1", "above_valence_band_eV": 3.49, "below_conduction_band_eV": 0.34}, {"charges": "-1/-2", "above_valence_band_eV": 3.51, "below_conduction_band_eV": 0.33}]}, "ground_state": {"method": "r²SCAN", "program": "our DFT code", "energy_above_hull_meV_per_atom": 0, "magnetic_order": "none"}, "notes_on_the_results": {"notes": ["Charges from +2 to −2 were calculated, in a supercell of 56 atoms whose images lie 11.9 Å apart. There, at one mean-value k-point, away from Γ, VASP relaxed 16 defect structures with PBEsol, and then, with r²SCAN, the best at each charge that the defect held. A relaxation stops, often at its first step in the second functional, once it is predicted to gain under 4 meV more in the first or 8 meV in the second, and that gain is counted. One that runs out of steps may have up to 50 meV left. The size correction (after Kumagai and Oba) uses a static permittivity of 9.1 to 11.0 by axis. Of three sites it is on the one that is lowest at a charge of +2, by 0.32 and 0.50 eV in PBEsol. Its other charges were started only there, and on another site its levels may differ. Of the four sites that S has, only three were calculated.", "VASP then ran DD-RSH-CAM on five of the defect's structures and on the perfect cell, with the atoms held. Those are the states that were stable in r²SCAN or might become so, and the hybrid hasn't tested any other charge. The valence-band top is the perfect cell's highest level, moved by r²SCAN's step from its k-point to the true top, and the gap of 3.8 eV is DD-RSH-CAM's by our DFT code. DD-RSH-CAM's share of exact exchange falls from 100% at short range to 19% at long range, which is the inverse of the crystal's electronic permittivity, and is half way between at 0.4 Å.", "As the Fermi level rises through the gap, the defect's charge seems to go from +2 to 0, then −1, then −2. (+2/0) lies 2.21 eV above the valence-band top and 1.62 eV below the conduction-band bottom. It takes more than one electron at once (negative U), and there the charge +1 lies 0.42 eV higher. (0/−1) lies 3.49 eV above the valence-band top and 0.34 eV below the conduction-band bottom. (−1/−2) lies 3.51 eV above the valence-band top and 0.33 eV below the conduction-band bottom.", "Counting from the valence-band top, the study from r²SCAN's energies, in HSE06's gap of 3.2 eV, has (+2/0) at 1.70 eV; (0/−1) at 2.90 eV; (−1/−2) at 2.99 eV. That puts (+2/0) 1.52 eV, (0/−1) 0.32 eV and (−1/−2) 0.23 eV below HSE06's conduction-band bottom.", "At a charge of +2, one Ga atom nearby moves 1.1 Å away from the site, and then has 4 S at 2.18 to 2.61 Å, while one other Ga atom moves 1.1 Å away from the site. At a charge of 0, its 2 nearest Ga (at first 2.30 Å away) move about 0.2 Å inwards. At a charge of −1, with one unpaired electron and 58% of the atoms' spin on two Ga, its 2 nearest Ga (at first 2.30 Å away) move about 0.4 Å inwards. At a charge of −2, its 2 nearest Ga (at first 2.30 Å away) move about 0.5 Å inwards.", "Much of the conduction-band bottom lies on La, whose 4f levels r²SCAN misplaces, so the defect's levels are less sure than usual.", "The study in r²SCAN has these doubts, which the hybrid hasn't tested. A separate search, for the crystal's doping limits, found this defect lower, with a formation energy at the valence-band top of 4.47 eV at a charge of −1 and 7.48 eV at −2, though perhaps on another site. So a stable charge or a level may be missing or wrong here.", "The charge −1 is stable by only 0.01 eV, which is within this method's error, so it may not be stable at all."]}, "run_times": {"this_property": ["Our DFT code, r²SCAN DFPT permittivity and Born charges with their ground state (56 atoms, 16 k-points, further k-points of its own for the field's response): 2.0 min on 16 vCPUs (Intel Xeon).", "Our DFT code, RPA@r²SCAN dielectric matrix at one q-point with its ground state (56 atoms, 1 k-point, 5,319 empty bands, 100 eV screening cutoff): 13 min on 16 vCPUs (Intel Xeon).", "Our DFT code, DD-RSH-CAM single point (56 atoms, 4 k-points): 4.3 min on 32 vCPUs (AMD EPYC).", "Our DFT code, r²SCAN single point (56 atoms, 2×2×2 k-mesh): 27 s on 4 vCPUs (AMD EPYC).", "Our DFT code, HSE06 single point (56 atoms, 4 k-points): 2.7 min on 32 vCPUs (Intel Xeon).", "Our DFT code, r²SCAN single point with band energies (56 atoms, 3×3×3 k-mesh, bands at 4 k-points): 14 s on 16 vCPUs (AMD EPYC).", "Our DFT code, r²SCAN DFPT Γ-point phonons, permittivity and Born charges with their ground state (56 atoms, 16 k-points, further k-points of its own for the field's response): 8.1 min on 16 vCPUs (AMD EPYC).", "pydefect, finite-size charge corrections, 20 runs: 2 to 4 s each on 4 vCPUs, summing to 53 s.", "Its runs, timed or not, include those on the perfect crystal, and the semilocal search for the defect's structures."]}}